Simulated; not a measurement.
{"formula": "Ag2Au4Ga3", "space_group": "Cmce", "property": "Bader charges", "method": {"name": "r²SCAN, with Bader's analysis of the density", "program": "our DFT code", "known_error": "In our tests on over 100 crystals, our DFT code's and VASP's mean charges of an element differed by 0.01 e in the median, and by about 0.3 e at most, in perchlorates, where our DFT code's match a calculation with all the electrons."}, "notes": ["Sites are numbered by element in the order of the structure's list, and are given only where an element's atoms differ by 0.05 e or more.", "A Bader charge is not an oxidation state: in a salt it's usually smaller, and in an alloy it also counts how the atoms share the space.", "Our own script averages the atoms' charges, and gives any maximum of the density on a bond between two like atoms of a non-metal or metalloid to those atoms.", "Electrons between the atoms, as in an electride, count as an atom's unless the density has a maximum there.", "The values leave out spin–orbit coupling."], "structure": {"cell": {"a": 5.682, "b": 16.121, "c": 7.126}, "sites": [["Ag", "8f", 0, 0.0768, 0.3802], ["Au", "8e", 0.25, 0.4243, 0.25], ["Au", "8f", 0, 0.1685, 0.0346], ["Ga", "4a", 0, 0, 0], ["Ga", "8e", 0.25, 0.2581, 0.25]], "relaxed_in": "r²SCAN", "starting_structure": "a calculated one from the Alexandria database"}, "values": {"mean_charges_e": {"Ag": 0.21, "Au": -0.59, "Ga": 0.65}, "charges_of_unlike_sites_e": {"Au1": -0.48, "Au2": -0.71}, "mean_basin_volumes_Å3": {"Ag": 18.4, "Au": 21.2, "Ga": 13.9}}, "ground_state": {"method": "r²SCAN", "program": "our DFT code", "energy_above_hull_meV_per_atom": 58, "magnetic_order": "none"}, "run_times": {"this_property": ["Our DFT code, r²SCAN single point with Bader charges (18 atoms, 270 k-points): 38 s on 16 vCPUs (Intel Xeon)."]}}